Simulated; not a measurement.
{"formula": "LiGdCr2O8", "space_group": "I-4m2", "property": "magnetic ordering temperature, exchange couplings and magnons", "method": {"name": "r²SCAN fit to collinear orders' energies, with a classical Monte Carlo", "program": "The DFT code and UppASD 6.0.2", "known_error": "Our tests had too few crystals with such spins to give its error."}, "notes": ["These values belong to the calculated collinear order, which may well not be the real one, and another order would have others.", "The couplings are from the energies of collinear orders, with the relaxed crystal held. 6 runs were made, in cells of up to 24 atoms. The k-meshes have 30 to 36 points.", "They are fitted to E = −Σ J e·e over pairs of unit vectors, so a positive J favours parallel spins. There are 3 couplings, out to 7.1 Å, which take in those of longer bonds. They have as many terms as there are energies, so nothing tests the fit.", "The model leaves out anisotropy, which can hold a collinear order against a small gain.", "The Curie–Weiss temperature is much rougher than an ordering temperature, and can have the wrong sign where couplings compete.", "A coupling's neighbours are the number of such pairs that an atom of its first site has, on average.", "With the same couplings, quantum spins S would have mean-field and Curie–Weiss temperatures (S + 1)/S times as large as these classical ones.", "The model leaves out the spins' dipolar energy, which matters where they order at a few kelvin.", "The remaining notes are on the crystal's structure and ground state.", "The gap in r²SCAN is typically 20 to 30% too narrow, by our tests.", "r²SCAN can choose the wrong magnetic order, or give one to a crystal that really has none."], "caution": "Some of these results are doubtful; see the notes after them.", "structure": {"cell": {"a": 7.102, "c": 6.196}, "sites": [["Li", "2a", 0, 0, 0], ["Gd", "2c", 0, 0.5, 0.25], ["Cr", "2b", 0, 0, 0.5], ["Cr", "2d", 0, 0.5, 0.75], ["O", "8i", 0.1844, 0, 0.6577], ["O", "8i", 0.3182, 0, 0.0859]], "relaxed_in": "r²SCAN", "starting_structure": "a calculated one, made by putting other elements into a structure from the Materials Project or the Crystallography Open Database and relaxing it with the learned potential PET-OMat"}, "values": {"curie_temperature_K": null, "mean_field_temperature_K": null, "curie_weiss_temperature_K": -0.063, "model_keeps_the_order": false, "magnon_bandwidth_meV": null, "mean_spins_with_what_they_induce_μB": {"Gd": 7.0}, "chief_couplings": [{"pair": "Gd–Gd", "distance_Å": 5.9, "neighbours": 8, "J_meV": 0.02}, {"pair": "Gd–Gd", "distance_Å": 6.2, "neighbours": 2, "J_meV": -0.02}, {"pair": "Gd–Gd", "distance_Å": 7.1, "neighbours": 4, "J_meV": -0.02}]}, "ground_state": {"method": "r²SCAN", "program": "dft", "energy_above_hull_meV_per_atom": 3, "magnetic_order": "ferromagnetic", "kind_of_order_is_decided_in_this_method": false}, "notes_on_the_results": {"notes": ["All of one atom's couplings add up to: Gd −0.02 meV.", "Cooled in UppASD, the model ends in a spiral or canted state, 0.08 meV per spin below this order. In that state the Gd–Gd pairs at 5.90 Å that are parallel in this order have a mean cosine of 0.00, and the Gd–Gd pairs at 7.10 Å that are parallel in this order have a mean cosine of −1.00.", "In a classical Monte Carlo (UppASD) the cooled state orders at 0.37 K, against 0.53 K in mean field. Since that state isn't the collinear order that was calculated, neither of its temperatures is given as a value.", "The remaining notes are on the crystal's structure and ground state.", "The magnetic order is undecided, since the lowest states are too close to rank with confidence."]}, "run_times": {"this_property": ["r²SCAN single point, 6 runs (24 atoms, spin-polarised): from 22 s (32 k-points) to 47 s (30 k-points) on 4 vCPUs (Intel Xeon), summing to 3.5 min.", "UppASD, classical Heisenberg Monte Carlo temperature scan with the model's ground state (1 spin and 7 couplings per cell, supercells of some thousands of spins): 20 s on 16 vCPUs (Intel Xeon).", "Together these used 19 vCPU-minutes."]}}